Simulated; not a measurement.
{"formula": "Li4Mn5O10", "space_group": "P-1", "property": "band gap", "method": {"name": "HSE06, without phonons or spin–orbit coupling", "program": "dft", "known_error": "In our tests on 44 magnetic insulators of 3d metals, HSE06 missed the measured gap, mostly an edge of absorption, by 0.7 eV on average, and was usually too wide."}, "notes": ["Whether the gap is direct is judged in the zone of the magnetic cell, which is twice as large as the crystal's primitive cell and folds its bands.", "Excitations within a partly filled d shell can absorb light far below this gap.", "The remaining notes are on the crystal's structure and ground state.", "r²SCAN+U can choose the wrong magnetic order, or give one to a crystal that really has none."], "structure": {"cell": {"a": 5.018, "b": 5.058, "c": 7.771, "alpha": 73.51, "beta": 75.74, "gamma": 79.99}, "sites": [["Li", "2i", 0.119, 0.4997, 0.3131], ["Li", "2i", 0.2929, 0.5022, 0.8984], ["Mn", "1a", 0, 0, 0], ["Mn", "2i", 0.2015, 0.9931, 0.6008], ["Mn", "2i", 0.4004, 0.9944, 0.2012], ["O", "2i", 0.0704, 0.2302, 0.1346], ["O", "2i", 0.1231, 0.7761, 0.4565], ["O", "2i", 0.23, 0.1987, 0.7782], ["O", "2i", 0.3236, 0.7675, 0.0623], ["O", "2i", 0.4666, 0.2238, 0.3357]], "relaxed_in": "r²SCAN+U (U = 1.7 eV on Mn)", "starting_structure": "a calculated one from the Alexandria database"}, "values": {"band_gap_eV": 2.7, "gap_type": "indirect, but nearly direct", "least_direct_gap_eV": 2.72, "sizes_of_the_largest_moments_within_atomic_spheres_μB": {"Mn": 3.29}}, "ground_state": {"method": "r²SCAN+U", "program": "dft", "energy_above_hull_meV_per_atom": 37, "band_gap_eV": 1.4, "magnetic_order": "antiferromagnetic"}, "run_times": {"this_property": ["HSE06 single point with band energies (38 atoms, 24 k-points, bands at 6 k-points, spin-polarised): 1.9 min on 16 vCPUs (Intel Xeon)."]}}